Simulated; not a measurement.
{"formula": "VNi4P16", "space_group": "C2/c", "property": "relaxed structure and formation energy", "method": {"name": "r²SCAN", "program": "dft", "known_error": "On compounds other than oxides and halides in our tests, it missed measured formation enthalpies by 0.06 eV per atom and volumes by 1.6% on average. Its competing phases and elements may have used any of our builds. Put on one zero, their energies agreed within 0.13 meV per atom in nine of ten, but about one magnetic run in fifty ended in another state."}, "notes": ["A learned potential took the relaxation's first steps, and DFT finished it. No distortion of lower symmetry was looked for, except any that an order of spins or orbitals brings, so the crystal may be unstable against one.", "The hull is built from a list of measured and predicted phases of these elements, in the same method. Most of those were relaxed by a learned potential and then loosely by DFT, which in a few left the potential's cell as it was.", "In our tests the cohesive energies of 22 transition metals missed by 0.4 eV per atom on average, and a compound carries its elements' errors in proportion.", "The states at the Fermi level are averaged over about 0.1 eV.", "A label such as Ni1 counts that element's sites, in the structure's order.", "The formation energy is relative to bcc V, ferromagnetic fcc Ni and black P (measured enthalpies usually start from red P or else from white P, which lies higher).", "Our list of phases has no other structure of this formula, so none was compared."], "values": {"formation_energy_eV_per_atom": -0.349, "energy_above_hull_meV_per_atom": 12, "cohesive_energy_eV_per_atom": 4.04, "band_gap_eV": 0.0, "states_at_fermi_level_per_eV_per_atom": 0.31, "unenhanced_sommerfeld_coefficient_mJ_per_K2_per_mol_of_atoms": 0.72, "density_g_per_cm3": 4.33, "volume_Å3_per_atom": 14.26, "magnetic_order": "none", "dimensions_of_bonding": 3, "is_polar": false, "nearest_neighbours_Å": {"P–P": 2.19, "Ni–P": 2.21, "V–P": 2.41}, "neighbours": {"V": "8 P at 2.41 to 2.50 Å [VP₈ square antiprism]", "Ni1 and Ni2": "6 P at 2.21 to 2.36 Å [NiP₆ octahedron, angles 78 to 101°]", "P1, P2 and P3": "2 P at 2.23 to 2.25 Å, 1 Ni at 2.31 Å and 1 V at 2.47 to 2.50 Å", "P4": "3 P (1 at 2.23, 1 at 2.25 and 1 at 2.26 Å) and 1 V at 2.41 Å", "P5, P6 and P8": "2 Ni at 2.21 to 2.35 Å and 2 P at 2.19 to 2.26 Å", "P7": "1 P at 2.19 Å and 3 Ni (1 at 2.28, 1 at 2.31 and 1 at 2.36 Å)"}, "shortest_distances_of_other_pairs_Å": {"Ni–Ni": 3.6}, "lowest_mixture_of_other_formulas": [{"formula": "NiP3", "space_group": "Im-3", "share_of_atoms": 0.762, "formation_energy_eV_per_atom": -0.333, "structure_is_from": "the Materials Project"}, {"formula": "VP4", "space_group": "C2/c", "share_of_atoms": 0.238, "formation_energy_eV_per_atom": -0.446, "structure_is_from": "the Materials Project"}], "energy_above_that_mixture_meV_per_atom": 12}, "structure": {"cell": {"a": 19.513, "b": 5.65, "c": 11.069, "beta": 100.97}, "sites": [["V", "4e", 0, 0.1068, 0.25], ["Ni", "8f", 0.1063, 0.4051, 0.5744], ["Ni", "8f", 0.2496, 0.0566, 0.1289], ["P", "8f", 0.0038, 0.2337, 0.6078], ["P", "8f", 0.0603, 0.4458, 0.3668], ["P", "8f", 0.061, 0.2179, 0.0824], ["P", "8f", 0.1189, 0, 0.8373], ["P", "8f", 0.1405, 0.3705, 0.7812], ["P", "8f", 0.1412, 0.0371, 0.542], ["P", "8f", 0.2126, 0.4361, 0.0538], ["P", "8f", 0.2208, 0.1642, 0.3123]], "relaxed_in": "r²SCAN", "before_relaxation": {"source": "a calculated one from the Materials Project", "space_group": "C2/c", "cell": {"a": 19.559, "b": 5.666, "c": 11.097, "beta": 100.89}, "sites": [["V", "4e", 0, 0.1071, 0.25], ["Ni", "8f", 0.1062, 0.406, 0.5738], ["Ni", "8f", 0.2495, 0.0562, 0.129], ["P", "8f", 0.0042, 0.2323, 0.6087], ["P", "8f", 0.0599, 0.4456, 0.366], ["P", "8f", 0.0606, 0.2181, 0.0822], ["P", "8f", 0.1186, 0.0002, 0.8365], ["P", "8f", 0.1404, 0.3711, 0.7803], ["P", "8f", 0.1409, 0.0372, 0.5416], ["P", "8f", 0.2125, 0.4345, 0.0538], ["P", "8f", 0.2208, 0.1648, 0.3122]]}}, "notes_on_the_results": {"notes": ["Through its 8 P, V shares corners with 6 Ni. Through its 6 P, Ni1 shares corners with 3 V and 4 Ni (Ni–P–Ni 117 to 122°). Through its 6 P, Ni2 shares an edge with 1 Ni, and corners with 6 Ni (Ni–P–Ni 114 to 122°).", "The relaxed crystal is itself among the listed phases, one from the Materials Project, and the Materials Project or the COD lists a sample in its space group.", "No lower state came from starting with parallel or opposed spins."]}, "run_times": {"relaxation_and_ground_state": ["The learned potential PET-OMat, first guess at the structure, which DFT may not use (42 atoms): 14 s on 4 vCPUs (AMD EPYC).", "r²SCAN single point, 14 runs: from 16 s (42 atoms, 60 k-points, light settings) to 61 s (84 atoms, 30 k-points, spin-polarised, light settings) on 16 vCPUs (AMD EPYC), summing to 8.4 min.", "r²SCAN relaxation (42 atoms, 80 k-points, 6 steps): 54 s on 16 vCPUs (AMD EPYC).", "r²SCAN single point with band energies (42 atoms, 80 k-points, bands at 141 k-points): 81 s on 16 vCPUs (AMD EPYC).", "Together these used 2.9 vCPU-hours."]}}